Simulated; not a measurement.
{"formula": "HgGa2Te2S2", "space_group": "C2", "property": "spin–orbit splittings at the band edges", "method": {"name": "r²SCAN with spin–orbit coupling", "program": "dft", "known_error": "In our tests on 11 semiconductors with no atom heavier than tellurium, r²SCAN's split-off energies were typically 5% under the measured ones (in Carrier and Wei, arXiv:cond-mat/0403409), while its gaps are usually too narrow, and its spin splittings have had only one test against measurement (Sakano et al., arXiv:1205.3005)."}, "notes": ["The bands, and so the gap, were made self-consistent with spin–orbit coupling, with no atom moved.", "Coordinates of k are in the reciprocal axes of the conventional cell.", "The remaining notes are on the crystal's structure and ground state.", "Without spin–orbit coupling, a narrow gap in r²SCAN+rVV10 of a compound of Sb, Te, Hg or Tl can be too wide as well as too narrow."], "caution": "Some of these results are doubtful; see the notes after them.", "structure": {"cell": {"a": 8.17, "b": 10.771, "c": 5.843, "beta": 132.31}, "sites": [["Hg", "2a", 0, 0, 0], ["Ga", "2a", 0, 0.514, 0], ["Ga", "2b", 0, 0.7371, 0.5], ["Te", "4c", 0.2098, 0.359, 0.4662], ["S", "4c", 0.2147, 0.6367, 0.9699]], "relaxed_in": "r²SCAN+rVV10", "starting_structure": "a calculated one from the Open Quantum Materials Database"}, "values": {"r²SCAN_gap_without_the_coupling_eV": 1.11, "r²SCAN_gap_with_the_coupling_eV": 1.01, "valence_top_at": "near k = (0.01, 0.01, 0.01)", "conduction_bottom_at": "zone-boundary point k = (1, 0, −0.5)", "valence_spin_splitting_meV": 18, "valence_spin_splitting_coefficient_α_eV_Å": 0.54, "conduction_spin_splitting_meV": 0, "conduction_spin_splitting_coefficient_α_eV_Å": 0.19}, "ground_state": {"method": "r²SCAN+rVV10", "program": "dft", "energy_above_hull_meV_per_atom": 51, "magnetic_order": "none"}, "notes_on_the_results": {"notes": ["Without the coupling, the valence edge at Γ has three levels within 518 meV. With it, the second pair of levels there lies 337 meV lower than the first, and the third 795 meV lower. The closest fit to one threefold level has a split-off energy of 509 meV. That doesn't count as a value, since levels so far apart may be unrelated, and fit by chance.", "Without the coupling, the conduction edge isn't a threefold level that lies clear of the other bands, so it gets no split-off energy.", "Spins at the valence edge: the band's two branches lie 18 meV apart. The edge lies 0.019 Å⁻¹ from Γ, where time reversal makes them meet, and 4.5 meV higher than the band there. Near Γ they part by 2αk, with a linear coefficient α of 0.54 eV Å along [1 0 3], 0.12 along [2 0 1], and next to nothing at right angles to both. The spins keep mostly to one axis, roughly along [3 0 2]. Their component along it makes up 95% of their squared length, with each direction of k weighted by its splitting squared. Rashba's pattern makes up 65% of the spins' squared length, with the same weights.", "Spins at the conduction edge: the band's two branches lie within 1 meV of each other. Near the zone-boundary point k = (1, 0, −0.5) they part by 2αk, with a linear coefficient α of 0.19 eV Å roughly along [3 0 2], 0.11 roughly along [0 0 1], and next to nothing at right angles to both. The spins turn the opposite way to k as k goes round the point, in Dresselhaus's pattern. Their component along any one axis makes up at most 73% of their squared length, with each direction of k weighted by its splitting squared. Rashba's pattern makes up 1% of the spins' squared length, with the same weights."]}, "run_times": {"this_property": ["r²SCAN single point, 2 runs (7 atoms): 11 s (60 k-points) and 25 s (200 k-points) on 4 vCPUs (Intel Xeon).", "r²SCAN single point with band energies, 2 runs (7 atoms, 60 k-points): 13 s (bands at 10 k-points) and 28 s (bands at 104 k-points) on 4 vCPUs (Intel Xeon).", "r²SCAN+SOC single point with band energies (7 atoms, 60 k-points, with a search for the band edges over many further k-points): 43 s on 16 vCPUs (Intel Xeon).", "Together these used 17 vCPU-minutes."]}}